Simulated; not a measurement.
{"formula": "Ba2LaInO5", "space_group": "Cmc2_1", "property": "large polarons", "method": {"name": "r²SCAN, by Fröhlich's model and Feynman's solution of it, from the band masses, the Born charges and the vibrations at Γ", "program": "dft", "known_error": "In our tests on six simple semiconductors and halides, the electrons' coupling lay within 20% of the value that follows from measurements in five (listed by Devreese, arXiv:cond-mat/0004497) and was half of it in CuCl (whose measured phonon we took from memory), and holes, edges of d or f bands and compounds of Pb, Bi or Po weren't tested."}, "notes": ["Spin–orbit coupling is left out. Where an edge is made of the levels of In, other than s levels, it can change that carrier's mass severalfold, and the other values change with the mass.", "Masses are in electron masses, at the polar phonons' energy from each band edge, and α is the Fröhlich coupling. The model leaves out short-range forces, which can trap a carrier whatever its α.", "Here k is in the reciprocal vectors of the cell that is given.", "The remaining notes are on the crystal's structure and ground state.", "The gap in r²SCAN is typically 20 to 30% too narrow, by our tests."], "structure": {"cell": {"a": 3.704, "b": 14.863, "c": 11.48}, "sites": [["Ba", "4a", 0, 0.1029, 0], ["Ba", "4a", 0, 0.1366, 0.3992], ["La", "4a", 0, 0.2174, 0.6815], ["In", "4a", 0, 0.4775, 0.2341], ["O", "4a", 0, 0.0491, 0.6519], ["O", "4a", 0, 0.2786, 0.043], ["O", "4a", 0, 0.3267, 0.3053], ["O", "4a", 0, 0.3774, 0.6946], ["O", "4a", 0, 0.4903, 0.91]], "relaxed_in": "r²SCAN", "starting_structure": "a calculated one from the Alexandria database"}, "values": {"electron_frohlich_coupling": 2.07, "electron_polaron_binding_meV": 112, "electron_polaron_mass_m_e": 0.66, "hole_frohlich_coupling": 8.51, "hole_polaron_binding_meV": null, "hole_polaron_mass_m_e": null, "mean_longitudinal_polar_phonon_meV": 53}, "ground_state": {"method": "r²SCAN", "program": "dft", "energy_above_hull_meV_per_atom": 53, "magnetic_order": "none"}, "notes_on_the_results": {"notes": ["ε∞ is 4.15 and ε₀ is 20.2, and 1/ε∞ − 1/ε₀, as a mean over directions, is 0.192. The longitudinal polar modes that screen most lie between 39 and 69 meV.", "Electrons, at Γ: the conductivity mass is 0.44, and α uses ⟨√m⟩² = 0.44. Summed over the polar modes, α is 2.07, and with a mean phonon of 53 meV the length √(ħ/2mω) is 12.9 Å. The polaron is bound by 112 meV, and its mass is 0.66.", "Holes, at the zone-boundary point k = (0.5, 0.5, 0): the conductivity mass is 4.4, and α uses ⟨√m⟩² = 7.5. Summed over the polar modes, α is 8.51, and with a mean phonon of 53 meV the length √(ħ/2mω) is 3.1 Å. The polaron is bound by 564 meV, and its mass is 690. With the band's anisotropy, the coupling adds to the polaron's mass, to first order, as α = 13.45 would in a round band. By direction and band, the masses run from about 1.9 to 80 or more, so one mass stands for them only roughly. The polaron's binding and mass count as no value, since so strongly coupled a carrier may well trap itself and hop, which a large polaron's model doesn't describe.", "Each band within 0.12 eV of an edge is calculated out to 0.4 Å⁻¹ from it, and interpolated smoothly between the calculated directions. The conductivity mass is from the carriers' mean squared speed in those bands, by Boltzmann's weights. Their kT is set to two fifths of the phonons' energy, so that a parabolic band's current would be carried at that energy.", "For the coupling and the range of masses, a band is taken as a parabola in each direction, which understates α and the polaron's mass where it flattens further out. Where it doesn't reach the phonons' energy, the parabola is fitted where it comes nearest to that, and is rough. In the coupling, a split-off band counts by its Boltzmann factor at 300 K, or is left out if it's over 0.04 eV away and flat in some direction. A polaron's mass is the conductivity mass times the factor that Feynman's whole solution gives for the ellipsoid that best fits its band."]}, "run_times": {"this_property": ["r²SCAN DFPT Γ-point phonons, permittivity and Born charges with their ground state (18 atoms, 48 k-points, further k-points of its own for the field's response): 40 s on 16 vCPUs (AMD EPYC).", "r²SCAN single point with band energies, 2 runs (18 atoms, 48 k-points): 12 s (bands at 91 k-points) and 13 s (bands at 56 k-points) on 16 vCPUs (AMD EPYC).", "Together these used 17 vCPU-minutes."]}}